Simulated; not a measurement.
{"formula": "Ba2Cu3CmO6", "space_group": "P4/mmm", "property": "magnetic ground state among collinear orders", "method": {"name": "r²SCAN", "program": "dft", "known_error": "On compounds of Ce, Yb and the actinides in our tests, it told rightly whether a magnet has a net moment or is an antiferromagnet in 29 of 41, and gave moments to 30 of 43 that have no magnetic order."}, "notes": ["The moments are spins alone, and a site's is that within a sphere whose radius is about 0.4 of its atom's shortest bond.", "A label such as Cu2 counts that element's sites, in the structure's order.", "The values with spin–orbit coupling rest on a further run, with no atom moved and the spins started along c. All the others leave it out.", "Nearly all the compounds of Cm from which the hull is built are copies of like elements' compounds, so a missing competing phase is likelier than usual.", "Without a U, r²SCAN can turn an insulating oxide or halide with moments into a metal.", "r²SCAN can give a metal moments that are too large, or that the real one lacks, and can choose the wrong order."], "caution": "Some of these results are doubtful; see the notes after them.", "values": {"magnetic_order": "antiferromagnetic", "kind_of_order_is_decided_in_this_method": true, "net_moment_μB_per_formula_unit": 0.0, "site_moments_μB": {"Cu2": [0.49, -0.49], "Cm": [6.48, -6.48]}, "with_spin_orbit": {"sizes_of_spin_moments_μB": {"Cu": {"from": 0.0, "to": 0.48}, "Cm": 6.29}}, "without_it_on_the_same_k_points": {"sizes_of_spin_moments_μB": {"Cu": {"from": 0.0, "to": 0.49}, "Cm": 6.48}}, "list_of_orders": [{"order": "the ground state's order (spins opposed in half of the Cm–Cu2 pairs at 3.22 Å, all of the Cu2–Cu2 pairs at 3.37 Å, all at 3.88 Å, all of the Cm–Cm pairs at 3.88 Å and all of the Cu2–Cu2 pairs at 8.59 Å)", "energy_meV_per_magnetic_atom": -121}, {"order": "spins opposed in half of the Cm–Cu2 pairs at 3.22 Å, all of the Cu2–Cu2 pairs at 3.37 Å, all at 3.88 Å, all of the Cm–Cm pairs at 3.88 Å and none of the Cu2–Cu2 pairs at 8.59 Å", "energy_meV_per_magnetic_atom": -121}, {"order": "spins opposed in half of the Cm–Cu2 pairs at 3.22 Å, none of the Cu2–Cu2 pairs at 3.37 Å, all at 3.88 Å, all of the Cm–Cm pairs at 3.88 Å and none of the Cu2–Cu2 pairs at 8.59 Å", "energy_meV_per_magnetic_atom": -116}, {"order": "parallel spins (0.1 μB on Cu)", "energy_meV_per_magnetic_atom": 0}]}, "structure": {"cell": {"a": 3.878, "c": 11.966}, "sites": [["Ba", "2g", 0, 0, 0.1921], ["Cu", "1c", 0.5, 0.5, 0], ["Cu", "2h", 0.5, 0.5, 0.359], ["Cm", "1b", 0, 0, 0.5], ["O", "2h", 0.5, 0.5, 0.1499], ["O", "4i", 0, 0.5, 0.3731]], "relaxed_in": "r²SCAN", "starting_structure": "a calculated one, made by putting other elements into a structure from the Materials Project or the Crystallography Open Database, with its cell estimated from like compounds, by learned potentials and a fit to DFT's volumes"}, "ground_state": {"method": "r²SCAN", "program": "dft", "energy_above_hull_meV_per_atom": 0}, "notes_on_the_results": {"notes": ["By their coarse meshes of k-points, the list's energies can be several meV off.", "Spins are opposed in all of the Cm–Cm pairs at 3.88 Å and in none at 5.48 Å. The spins form alternating (110) layers, 2.7 Å apart. The pairs that O bridges at over 140° are Cu–O–Cu at 3.88 Å (170°), all opposed.", "This is the lowest state found from 16 collinear starts. The list's distances and energies, per Cm, are from rougher runs with fewer k-points, on the structure relaxed from parallel spins. With the full k-points, and relaxed only where that promised a gain, this state lies 129 meV per Cm below parallel spins. Relaxing this order promised next to no gain, so its structure is the one to which the parallel start relaxed. The list leaves out further states, from −116 up."]}}